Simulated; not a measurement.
{"formula": "InSiTe3", "space_group": "P-31m", "property": "shifts of the vibrations at Γ with pressure", "method": {"name": "harmonic modes at Γ, from force constants by displacements in r²SCAN+rVV10, in cells with 2% less and more volume, with the shape and atoms relaxed", "program": "The DFT code, with our own scripts for the modes and their slopes", "known_error": "In our tests on 14 insulators without moments, half of 62 measured slopes, all under 10 cm⁻¹ per GPa, were met within 0.4, and nine in ten within 1.1."}, "notes": ["A Grüneisen parameter is −d ln ν/d ln V, and a slope is that times the frequency over the bulk modulus, both at zero pressure and 0 K.", "Under 50 cm⁻¹ neither a Grüneisen parameter nor a slope counts as a value, since a small error in the forces can change them much.", "In our tests, two codes' Grüneisen parameters differed by up to 0.15 for lines above 170 cm⁻¹, and mostly by up to 0.4 for those from 90 to 150, and none under 90 was compared. For a line near 90 cm⁻¹ that pressure softens fast, they were −5.9 and −4.4.", "Polar modes are taken at their transverse frequencies.", "The values leave out spin–orbit coupling.", "The remaining notes are on the crystal's structure and ground state.", "Without spin–orbit coupling, a narrow gap in r²SCAN+rVV10 of a compound of Sb, Te, Hg or Tl can be too wide as well as too narrow.", "With spin–orbit coupling a gap in r²SCAN+rVV10 is usually too narrow, so it needn't be nearer the real one than the gap without."], "structure": {"cell": {"a": 7.076, "c": 7.212}, "sites": [["In", "2c", "1/3", "2/3", 0], ["Si", "2e", 0, 0, 0.1602], ["Te", "6k", 0.3389, 0, 0.2627]], "relaxed_in": "r²SCAN+rVV10", "starting_structure": "a calculated one from the Materials Project"}, "values": {"highest_mode_slope_cm-1_per_GPa": 5.9, "highest_mode_gruneisen_parameter": 0.28, "least_gruneisen_parameter_of_modes_from_50_cm-1": -0.3, "modes": [{"frequency_cm-1": 38, "symmetry": "A2g", "allowed_in": "neither Raman nor infrared", "gruneisen_parameter": null, "slope_cm-1_per_GPa": null, "kinetic_energy_and_motion": "Te 56%, In 44%; turns Si₂Te₆ groups"}, {"frequency_cm-1": 60, "symmetry": "Eg", "allowed_in": "Raman", "gruneisen_parameter": 1.5, "slope_cm-1_per_GPa": 4.0, "kinetic_energy_and_motion": "Te 76%, In 21%; turns Si₂Te₆ groups"}, {"frequency_cm-1": 74, "symmetry": "Eu", "allowed_in": "infrared", "gruneisen_parameter": 0.1, "slope_cm-1_per_GPa": 0.5, "kinetic_energy_and_motion": "Te 65%, In 30%; bends Si₂Te₆ groups"}, {"frequency_cm-1": 78, "symmetry": "A2u", "allowed_in": "infrared", "gruneisen_parameter": -0.3, "slope_cm-1_per_GPa": -0.9, "kinetic_energy_and_motion": "Te 52%, Si 27%, In 22%; bends Si₂Te₆ groups"}, {"frequency_cm-1": 81, "symmetry": "Eg", "allowed_in": "Raman", "gruneisen_parameter": 0.1, "slope_cm-1_per_GPa": 0.4, "kinetic_energy_and_motion": "Te 73%, In 26%; bends Si₂Te₆ groups"}, {"frequency_cm-1": 96, "symmetry": "Eu", "allowed_in": "infrared", "gruneisen_parameter": 1.1, "slope_cm-1_per_GPa": 4.6, "kinetic_energy_and_motion": "Te 76%, In 23%; bends Si₂Te₆ groups"}, {"frequency_cm-1": 96, "symmetry": "A1u", "allowed_in": "neither Raman nor infrared", "gruneisen_parameter": 0.8, "slope_cm-1_per_GPa": 3.6, "kinetic_energy_and_motion": "Te 100%; bends Si₂Te₆ groups"}, {"frequency_cm-1": 108, "symmetry": "Eg", "allowed_in": "Raman", "gruneisen_parameter": 0.6, "slope_cm-1_per_GPa": 2.8, "kinetic_energy_and_motion": "Te 85%; bends Si₂Te₆ groups"}, {"frequency_cm-1": 112, "symmetry": "Eu", "allowed_in": "infrared", "gruneisen_parameter": 0.6, "slope_cm-1_per_GPa": 2.9, "kinetic_energy_and_motion": "Te 73%, In 25%; bends Si₂Te₆ groups"}, {"frequency_cm-1": 114, "symmetry": "A1g", "allowed_in": "Raman", "gruneisen_parameter": 0.8, "slope_cm-1_per_GPa": 3.9, "kinetic_energy_and_motion": "Te 100%; bends Si₂Te₆ groups"}, {"frequency_cm-1": 115, "symmetry": "A2g", "allowed_in": "neither Raman nor infrared", "gruneisen_parameter": 1.0, "slope_cm-1_per_GPa": 5.1, "kinetic_energy_and_motion": "In 56%, Te 44%; stretches In–Te"}, {"frequency_cm-1": 123, "symmetry": "Eg", "allowed_in": "Raman", "gruneisen_parameter": 0.7, "slope_cm-1_per_GPa": 3.6, "kinetic_energy_and_motion": "Te 57%, In 43%; stretches In–Te"}, {"frequency_cm-1": 148, "symmetry": "A1g", "allowed_in": "Raman", "gruneisen_parameter": 0.5, "slope_cm-1_per_GPa": 3.2, "kinetic_energy_and_motion": "Te 99%; stretches Si–Te symmetrically"}, {"frequency_cm-1": 154, "symmetry": "A2u", "allowed_in": "infrared", "gruneisen_parameter": 0.5, "slope_cm-1_per_GPa": 3.5, "kinetic_energy_and_motion": "In 51%, Te 48%; stretches In–Te"}, {"frequency_cm-1": 245, "symmetry": "A2u", "allowed_in": "infrared", "gruneisen_parameter": 0.18, "slope_cm-1_per_GPa": 1.9, "kinetic_energy_and_motion": "Si 67%, Te 27%; stretches Si–Te symmetrically"}, {"frequency_cm-1": 355, "symmetry": "Eu", "allowed_in": "infrared", "gruneisen_parameter": 0.32, "slope_cm-1_per_GPa": 5.0, "kinetic_energy_and_motion": "Si 88%; stretches Si–Te antisymmetrically"}, {"frequency_cm-1": 359, "symmetry": "Eg", "allowed_in": "Raman", "gruneisen_parameter": 0.28, "slope_cm-1_per_GPa": 4.4, "kinetic_energy_and_motion": "Si 90%; stretches Si–Te antisymmetrically"}, {"frequency_cm-1": 488, "symmetry": "A1g", "allowed_in": "Raman", "gruneisen_parameter": 0.28, "slope_cm-1_per_GPa": 5.9, "kinetic_energy_and_motion": "Si 99%; stretches Si–Si"}], "bulk_modulus_GPa": 23, "percent_change_of_axes_for_1_percent_of_volume": {"a": 0.15, "c": 0.71}}, "ground_state": {"method": "r²SCAN+rVV10", "program": "dft", "energy_above_hull_meV_per_atom": 0, "magnetic_order": "none"}, "notes_on_the_results": {"notes": ["A separate calculation of its harmonic spectrum, by frozen waves, found no imaginary mode at its own wavevectors."]}, "run_times": {"this_property": ["r²SCAN+rVV10 relaxation in a fixed cell, 5 runs (10 atoms, 150 k-points): from 11 s (3 steps) to 13 s (2 steps) on 16 vCPUs (AMD EPYC), summing to 61 s.", "r²SCAN+rVV10 finite-difference Γ-point phonons with their ground state, 4 runs (10 atoms): from 43 s (81 k-points) to 2.6 min (7×7×7 k-mesh) on 16 vCPUs (AMD EPYC), summing to 7.5 min.", "Together these used 2.3 vCPU-hours."]}}